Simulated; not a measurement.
{"series": "Wet etching of GeH₂(SiH₃)–SiH₃, with 1 further water molecule", "what_changes": "the etchant", "about": "These values are gathered from the members' own records, and the series may have further members that aren't given here. A pair of members is compared in the methods that have both. The methods disagree on it if two put it in opposite orders, each by more than any stated margin, and it's otherwise too close to tell if one is within that margin. Signs are counted likewise. A percentage is null where the mean size is within the margin. Agreement between methods doesn't show that they're right.", "quantities": [{"quantity": "the free-energy barrier at 25 °C, in kJ/mol, as the largest rise from the separate reactants, their complex or an intermediate", "methods_and_checks": ["Each cluster is a free molecule, whose name gives the bond that breaks after a dash, or as atoms 1 and 2 of its SMILES, and one step's rate isn't a film's etch rate. The functionals' values are def2-TZVPD single points by PySCF 2.15.1, in SMD water unless another continuum is named, on B3LYP-D4's structures, which a learned potential proposed, and with B3LYP-D4's vibrations. Any CCSD(T) is Psi4 1.11's DLPNO, with MP2's correction to the basis limit and ωB97M-V's solvation. The separate reactants are the cluster alone, and the etchant with its waters, each at 1 mol/L but for water, which is pure. Every method's barrier is along the path whose top is the lowest found by ωB97M-V, though it may start from a minimum beside that path, and every method's highest free energy is on that same path, which needn't be the lowest by the other methods. These calculations missed their check against measurements. ωB97M-V's barriers are 13 kJ/mol (17%) off on average for molecules in water, and order 49 of 53 clearly different pairs rightly, but its differences are about as far off as the measured ones are large. Against films' etch rates it's 27 kJ/mol (30%) off for Si, Ge and their compounds, and 44 (54%) too low for metals' oxides. It orders only 24 of 35 clear pairs of films rightly, and wrongly makes nitride faster than silica in dilute HF, and Ge slower than Si in H₂O₂.", {"for": ["OH⁻", "F⁻", "HF₂⁻", "HO₂⁻, as an oxidant"], "about": "The continuum alone hydrates a small ion too weakly, so with few waters the separate reactants lie too high, by tens of kJ/mol where there are none, and the levels above them are too low. The barrier can still be much higher, with so little water to carry a proton or hydrate the group that leaves."}, {"for": ["OH⁻"], "about": "Water's own path also runs in such a bath, so a barrier above water's doesn't mean that this etchant slows the step."}, {"for": ["H₂O₂, as an oxidant", "HO₂⁻, as an oxidant"], "about": "In our oxidations by peroxides, ωB97M-V is on average 14 kJ/mol (about 12% of the barrier) above CCSD(T) at 100 highest saddles whose O–O is over 1.7 Å, by up to 49, but on average level with it at 292 shorter ones. So a barrier with a long O–O is probably too high, and its choice between two mechanisms with unlike O–O lengths is unreliable."}, {"for": ["H₂O₂, as an oxidant", "HO₂⁻, as an oxidant"], "about": "The products' complex is the lowest oxidised form that was found, which may lie further steps beyond the last saddle."}], "members": [{"member": "water", "note": "Direct.", "ωB97M-V": 207.6, "PBE0-D3(BJ)": 201.0, "r²SCAN-D4": 201.2, "LC-ωPBE-D3(BJ)": 222.7, "CCSD(T)": 224.3, "ωB97M-V in C-PCM": 210.1}, {"member": "OH⁻", "note": "Direct.", "ωB97M-V": 96.7, "PBE0-D3(BJ)": 92.3, "r²SCAN-D4": 83.3, "LC-ωPBE-D3(BJ)": 105.6, "CCSD(T)": 101.8, "ωB97M-V in C-PCM": 80.3}, {"member": "F⁻", "note": "Direct.", "ωB97M-V": 134.0, "PBE0-D3(BJ)": 137.2, "r²SCAN-D4": 130.4, "LC-ωPBE-D3(BJ)": 149.9, "CCSD(T)": 153.7, "ωB97M-V in C-PCM": 128.9}, {"member": "HF₂⁻", "note": "Direct.", "ωB97M-V": 154.4, "PBE0-D3(BJ)": 162.5, "r²SCAN-D4": 152.8, "LC-ωPBE-D3(BJ)": 169.6, "CCSD(T)": 172.3, "ωB97M-V in C-PCM": 159.7}, {"member": "H₂O₂, as an oxidant", "note": "Oxidation in several steps.", "ωB97M-V": 140.3, "PBE0-D3(BJ)": 141.3, "r²SCAN-D4": 134.3, "LC-ωPBE-D3(BJ)": 151.7, "CCSD(T)": 151.7, "ωB97M-V in C-PCM": 151.4}, {"member": "HO₂⁻, as an oxidant", "note": "Oxidation in several steps.", "ωB97M-V": 33.4, "PBE0-D3(BJ)": 31.0, "r²SCAN-D4": 28.6, "LC-ωPBE-D3(BJ)": 58.5, "CCSD(T)": 32.0, "ωB97M-V in C-PCM": 35.7}], "agreement": {"margin": 4.0, "all methods": {"on_each_member's_sign": {"agree": 6, "disagree": 0}, "on_each_pair's_order": {"agree": 14, "disagree": 0, "too_close_to_tell": 1}}, "PBE0-D3(BJ) against ωB97M-V": {"on_each_member's_sign": {"agree": 6, "disagree": 0}, "on_each_pair's_order": {"agree": 15, "disagree": 0}, "mean_difference": -0.183, "mean_absolute_difference_as_percent_of_the_mean_size": 3.4, "mean_absolute_difference_in_changes_between_members_as_percent_of_their_mean_size": 9.5}, "r²SCAN-D4 against ωB97M-V": {"on_each_member's_sign": {"agree": 6, "disagree": 0}, "on_each_pair's_order": {"agree": 14, "disagree": 0, "too_close_to_tell": 1}, "mean_difference": -5.97, "mean_absolute_difference_as_percent_of_the_mean_size": 4.7, "mean_absolute_difference_in_changes_between_members_as_percent_of_their_mean_size": 6.5}, "LC-ωPBE-D3(BJ) against ωB97M-V": {"on_each_member's_sign": {"agree": 6, "disagree": 0}, "on_each_pair's_order": {"agree": 14, "disagree": 0, "too_close_to_tell": 1}, "mean_difference": 15.3, "mean_absolute_difference_as_percent_of_the_mean_size": 12.0, "mean_absolute_difference_in_changes_between_members_as_percent_of_their_mean_size": 9.0}, "CCSD(T) against ωB97M-V": {"on_each_member's_sign": {"agree": 6, "disagree": 0}, "on_each_pair's_order": {"agree": 14, "disagree": 0, "too_close_to_tell": 1}, "mean_difference": 11.6, "mean_absolute_difference_as_percent_of_the_mean_size": 9.4, "mean_absolute_difference_in_changes_between_members_as_percent_of_their_mean_size": 14.2}, "ωB97M-V in C-PCM against ωB97M-V": {"on_each_member's_sign": {"agree": 6, "disagree": 0}, "on_each_pair's_order": {"agree": 15, "disagree": 0}, "mean_difference": -0.05, "mean_absolute_difference_as_percent_of_the_mean_size": 5.6, "mean_absolute_difference_in_changes_between_members_as_percent_of_their_mean_size": 16.1}}}, {"quantity": "the path's highest free energy above the separate reactants at 25 °C, in kJ/mol", "methods_and_checks": ["Each cluster is a free molecule, whose name gives the bond that breaks after a dash, or as atoms 1 and 2 of its SMILES, and one step's rate isn't a film's etch rate. The functionals' values are def2-TZVPD single points by PySCF 2.15.1, in SMD water unless another continuum is named, on B3LYP-D4's structures, which a learned potential proposed, and with B3LYP-D4's vibrations. Any CCSD(T) is Psi4 1.11's DLPNO, with MP2's correction to the basis limit and ωB97M-V's solvation. The separate reactants are the cluster alone, and the etchant with its waters, each at 1 mol/L but for water, which is pure. Every method's barrier is along the path whose top is the lowest found by ωB97M-V, though it may start from a minimum beside that path, and every method's highest free energy is on that same path, which needn't be the lowest by the other methods. These calculations missed their check against measurements. ωB97M-V's barriers are 13 kJ/mol (17%) off on average for molecules in water, and order 49 of 53 clearly different pairs rightly, but its differences are about as far off as the measured ones are large. Against films' etch rates it's 27 kJ/mol (30%) off for Si, Ge and their compounds, and 44 (54%) too low for metals' oxides. It orders only 24 of 35 clear pairs of films rightly, and wrongly makes nitride faster than silica in dilute HF, and Ge slower than Si in H₂O₂.", {"for": ["OH⁻", "F⁻", "HF₂⁻", "HO₂⁻, as an oxidant"], "about": "The continuum alone hydrates a small ion too weakly, so with few waters the separate reactants lie too high, by tens of kJ/mol where there are none, and the levels above them are too low. The barrier can still be much higher, with so little water to carry a proton or hydrate the group that leaves."}, {"for": ["OH⁻"], "about": "Water's own path also runs in such a bath, so a barrier above water's doesn't mean that this etchant slows the step."}, {"for": ["H₂O₂, as an oxidant", "HO₂⁻, as an oxidant"], "about": "In our oxidations by peroxides, ωB97M-V is on average 14 kJ/mol (about 12% of the barrier) above CCSD(T) at 100 highest saddles whose O–O is over 1.7 Å, by up to 49, but on average level with it at 292 shorter ones. So a barrier with a long O–O is probably too high, and its choice between two mechanisms with unlike O–O lengths is unreliable."}, {"for": ["H₂O₂, as an oxidant", "HO₂⁻, as an oxidant"], "about": "The products' complex is the lowest oxidised form that was found, which may lie further steps beyond the last saddle."}], "members": [{"member": "water", "ωB97M-V": 207.6, "PBE0-D3(BJ)": 201.0, "r²SCAN-D4": 201.2, "LC-ωPBE-D3(BJ)": 222.7, "CCSD(T)": 224.3, "ωB97M-V in C-PCM": 210.1}, {"member": "OH⁻", "ωB97M-V": 96.7, "PBE0-D3(BJ)": 92.3, "r²SCAN-D4": 83.3, "LC-ωPBE-D3(BJ)": 105.6, "CCSD(T)": 101.8, "ωB97M-V in C-PCM": 80.3}, {"member": "F⁻", "ωB97M-V": 134.0, "PBE0-D3(BJ)": 137.2, "r²SCAN-D4": 130.4, "LC-ωPBE-D3(BJ)": 149.9, "CCSD(T)": 153.7, "ωB97M-V in C-PCM": 128.9}, {"member": "HF₂⁻", "ωB97M-V": 154.4, "PBE0-D3(BJ)": 162.5, "r²SCAN-D4": 152.8, "LC-ωPBE-D3(BJ)": 169.6, "CCSD(T)": 172.3, "ωB97M-V in C-PCM": 159.7}, {"member": "H₂O₂, as an oxidant", "ωB97M-V": 140.3, "PBE0-D3(BJ)": 141.3, "r²SCAN-D4": 134.3, "LC-ωPBE-D3(BJ)": 151.7, "CCSD(T)": 151.7, "ωB97M-V in C-PCM": 151.4}, {"member": "HO₂⁻, as an oxidant", "ωB97M-V": 33.1, "PBE0-D3(BJ)": 31.0, "r²SCAN-D4": 28.6, "LC-ωPBE-D3(BJ)": 58.5, "CCSD(T)": 32.0, "ωB97M-V in C-PCM": 33.8}], "agreement": {"margin": 4.0, "all methods": {"on_each_member's_sign": {"agree": 6, "disagree": 0}, "on_each_pair's_order": {"agree": 14, "disagree": 0, "too_close_to_tell": 1}}, "PBE0-D3(BJ) against ωB97M-V": {"on_each_member's_sign": {"agree": 6, "disagree": 0}, "on_each_pair's_order": {"agree": 15, "disagree": 0}, "mean_difference": -0.133, "mean_absolute_difference_as_percent_of_the_mean_size": 3.3, "mean_absolute_difference_in_changes_between_members_as_percent_of_their_mean_size": 9.4}, "r²SCAN-D4 against ωB97M-V": {"on_each_member's_sign": {"agree": 6, "disagree": 0}, "on_each_pair's_order": {"agree": 14, "disagree": 0, "too_close_to_tell": 1}, "mean_difference": -5.92, "mean_absolute_difference_as_percent_of_the_mean_size": 4.6, "mean_absolute_difference_in_changes_between_members_as_percent_of_their_mean_size": 6.6}, "LC-ωPBE-D3(BJ) against ωB97M-V": {"on_each_member's_sign": {"agree": 6, "disagree": 0}, "on_each_pair's_order": {"agree": 14, "disagree": 0, "too_close_to_tell": 1}, "mean_difference": 15.3, "mean_absolute_difference_as_percent_of_the_mean_size": 12.0, "mean_absolute_difference_in_changes_between_members_as_percent_of_their_mean_size": 9.1}, "CCSD(T) against ωB97M-V": {"on_each_member's_sign": {"agree": 6, "disagree": 0}, "on_each_pair's_order": {"agree": 14, "disagree": 0, "too_close_to_tell": 1}, "mean_difference": 11.6, "mean_absolute_difference_as_percent_of_the_mean_size": 9.4, "mean_absolute_difference_in_changes_between_members_as_percent_of_their_mean_size": 14.0}, "ωB97M-V in C-PCM against ωB97M-V": {"on_each_member's_sign": {"agree": 6, "disagree": 0}, "on_each_pair's_order": {"agree": 15, "disagree": 0}, "mean_difference": -0.317, "mean_absolute_difference_as_percent_of_the_mean_size": 5.4, "mean_absolute_difference_in_changes_between_members_as_percent_of_their_mean_size": 16.2}}}, {"quantity": "the free energy of the whole reaction with the neutral reagent, between separate molecules with no explicit water at 25 °C, in kJ/mol", "methods_and_checks": ["Each cluster is a free molecule, whose name gives the bond that breaks after a dash, or as atoms 1 and 2 of its SMILES, and one step's rate isn't a film's etch rate. The functionals' values are def2-TZVPD single points by PySCF 2.15.1, in SMD water unless another continuum is named, on B3LYP-D4's structures, which a learned potential proposed, and with B3LYP-D4's vibrations. Any CCSD(T) is Psi4 1.11's DLPNO, with MP2's correction to the basis limit and ωB97M-V's solvation. The separate reactants are the cluster alone, and the etchant with its waters, each at 1 mol/L but for water, which is pure.", "Against eight measured equilibria, ωB97M-V's net reactions are 28 kJ/mol (109%) too favourable for the four in which HF replaces a borate's OH, and 6 (47%) off on average for the rest.", {"for": ["HF"], "about": "Against the NBS tables (Wagman et al., J. Phys. Chem. Ref. Data 11, Suppl. 2, 1982), ωB97M-V in SMD hydrates a lone HF 14 kJ/mol (43%) too weakly, and a water 4 kJ/mol (16%) too strongly, which by itself makes the side with HF too high."}], "members": [{"member": "water", "ωB97M-V": -3.8, "PBE0-D3(BJ)": 12.1, "r²SCAN-D4": 2.0, "LC-ωPBE-D3(BJ)": 5.4, "CCSD(T)": 4.0, "ωB97M-V in C-PCM": -3.7}, {"member": "HF", "ωB97M-V": -35.2, "PBE0-D3(BJ)": -17.0, "r²SCAN-D4": -30.0, "LC-ωPBE-D3(BJ)": -25.3, "CCSD(T)": -23.0, "ωB97M-V in C-PCM": -32.1}, {"member": "H₂O₂, as an oxidant", "ωB97M-V": -418.4, "PBE0-D3(BJ)": -397.1, "r²SCAN-D4": -407.7, "LC-ωPBE-D3(BJ)": -411.7, "CCSD(T)": -424.4, "ωB97M-V in C-PCM": -416.4}], "agreement": {"margin": 4.0, "all methods": {"on_each_member's_sign": {"agree": 2, "disagree": 0, "too_close_to_tell": 1}, "on_each_pair's_order": {"agree": 3, "disagree": 0}}, "PBE0-D3(BJ) against ωB97M-V": {"on_each_member's_sign": {"agree": 2, "disagree": 0, "too_close_to_tell": 1}, "on_each_pair's_order": {"agree": 3, "disagree": 0}, "mean_difference": 18.5, "mean_absolute_difference_as_percent_of_the_mean_size": 12.1, "mean_absolute_difference_in_changes_between_members_as_percent_of_their_mean_size": 1.3}, "r²SCAN-D4 against ωB97M-V": {"on_each_member's_sign": {"agree": 2, "disagree": 0, "too_close_to_tell": 1}, "on_each_pair's_order": {"agree": 3, "disagree": 0}, "mean_difference": 7.23, "mean_absolute_difference_as_percent_of_the_mean_size": 4.7, "mean_absolute_difference_in_changes_between_members_as_percent_of_their_mean_size": 1.3}, "LC-ωPBE-D3(BJ) against ωB97M-V": {"on_each_member's_sign": {"agree": 2, "disagree": 0, "too_close_to_tell": 1}, "on_each_pair's_order": {"agree": 3, "disagree": 0}, "mean_difference": 8.6, "mean_absolute_difference_as_percent_of_the_mean_size": 5.6, "mean_absolute_difference_in_changes_between_members_as_percent_of_their_mean_size": 0.8}, "CCSD(T) against ωB97M-V": {"on_each_member's_sign": {"agree": 2, "disagree": 0, "too_close_to_tell": 1}, "on_each_pair's_order": {"agree": 3, "disagree": 0}, "mean_difference": 4.67, "mean_absolute_difference_as_percent_of_the_mean_size": 5.7, "mean_absolute_difference_in_changes_between_members_as_percent_of_their_mean_size": 4.4}, "ωB97M-V in C-PCM against ωB97M-V": {"on_each_member's_sign": {"agree": 2, "disagree": 0, "too_close_to_tell": 1}, "on_each_pair's_order": {"agree": 3, "disagree": 0}, "mean_difference": 1.73, "mean_absolute_difference_as_percent_of_the_mean_size": 1.1, "mean_absolute_difference_in_changes_between_members_as_percent_of_their_mean_size": 0.7}}}]}